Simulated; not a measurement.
{"formula": "AuGeAs", "space_group": "C2", "property": "point defect", "of": {"defect": "S on As's site"}, "method": {"name": "r²SCAN supercell at one k-point, searched from several starting structures in PBEsol, corrected for its size, and set against HSE06's band edges", "program": "VASP 6.6.1, with our DFT code for the band edges and the permittivity, and pydefect 0.10.1 for the correction"}, "notes": ["Charges from +3 to −1 were calculated, in a supercell of 48 atoms whose images lie 9.8 Å apart. There, at one mean-value k-point, away from Γ, VASP relaxed 17 defect structures with PBEsol, and then, with r²SCAN, the best at each charge that the defect held. A relaxation stops, often at its first step in the second functional, once it is predicted to gain under 4 meV more in the first or 8 meV in the second, and that gain is counted. One that runs out of steps may have up to 50 meV left. The size correction (after Kumagai and Oba) uses a static permittivity of 16 to 35 by axis.", "Only the nearest neighbours are listed, so longer bonds may be left out."], "caution": "The crystal's structure or ground state is in some doubt; see the notes after the results.", "structure": {"cell": {"a": 7.51, "b": 6.267, "c": 6.338, "beta": 118.85}, "sites": [["Au", "4c", 0.2486, 0, 0.2468], ["Ge", "4c", 0.1858, 0.3693, 0.0791], ["As", "4c", 0.1853, 0.1255, 0.5851]], "relaxed_in": "r²SCAN", "starting_structure": "a calculated one from the Materials Project"}, "values": {"host_band_gap_eV": 0.45, "stable_charges": [1, 0], "transition_levels": [{"charges": "+1/0", "above_valence_band_eV": 0.45, "below_conduction_band_eV": 0.0, "kind": "shallow donor"}], "formation_energy_with_fermi_level_at_valence_band_top_eV": {"+1": 0.28, "0": 0.73, "-1": 1.53}, "formation_energy_with_fermi_level_in_mid_gap_eV": 0.51, "growth_for_these_energies": {"favours_the_defect": "most", "chemical_potentials_from_elements_at_0_K_eV": {"S": -0.6, "As": -0.28}, "in_equilibrium_with": ["elemental Au", "elemental Ge", "solid GeS₂ from the Materials Project"]}}, "ground_state": {"method": "r²SCAN", "program": "our DFT code", "energy_above_hull_meV_per_atom": 36, "magnetic_order": "none"}, "notes_on_the_results": {"notes": ["Aligned by the mean electrostatic potential, HSE06's valence-band top lies 0.10 eV below r²SCAN's, and its conduction-band bottom 0.10 eV above r²SCAN's, whose gap is 0.26 eV with the supercell's settings. These values leave out spin–orbit coupling, which hardly changes the ground state's gap. Unless it is said below, a deep level stays put while those edges move, so its depth changes by that edge's shift.", "The level (+1/0) is shallow: no deeper state of its electron was found by a search that began in PBEsol, and a hydrogen-like model with a calculated band mass of 0.16 free-electron masses binds it by under 0.01 eV. No negative state was found to be stable in the gap (though the crossing (+1/−1) lies only 0.18 eV inside the conduction band).", "At a charge of +1, it has 1 As at 2.37 Å, 1 Ge at 2.44 Å and 2 Au at 2.54 Å, where As had 1 As at 2.45 Å, 1 Ge at 2.46 Å and 2 Au at 2.53 Å.", "At a charge of −1 it or the atoms near it can rearrange, but the best such structure that was found misses being stable by 0.35 eV where it comes nearest: it has 1 Ge at 2.34 Å and 2 Au at 2.46 to 2.49 Å, where As had 1 As at 2.45 Å, 1 Ge at 2.46 Å and 2 Au at 2.53 Å (of which 1 As is now 3.36 Å away), and lies 1.0 Å off the site.", "The remaining notes are on the crystal's structure and ground state.", "The crystal lies 36 meV per atom above another structure of this formula, one from our own calculations in space group Cc.", "In r²SCAN, a gap as narrow as this crystal's is often half the real one, or less."], "on_the_method": {"known_error": "Twenty donors' levels were 0.15 eV from measured ones on average, but the seven deeper than 0.1 eV were 0.4 off and the worst 1.4; formation energies were 0.5 eV off for Schottky and Frenkel pairs, nearly all in halides, and a like calculation of neutral oxygen vacancies was 0.8 eV off."}}, "run_times": {"this_property": ["Our DFT code, r²SCAN single point (6 atoms, 75 k-points): 8 s on 4 vCPUs (AMD EPYC).", "Our DFT code, HSE06 single point with band energies, 4 runs (6 atoms, 147 k-points): from 3.0 min (bands at 9 k-points) to 5.5 min (bands at 17 k-points) on 16 vCPUs (AMD EPYC), summing to 18 min.", "Our DFT code, r²SCAN single point with band energies (6 atoms, 144 k-points, bands at 4 k-points): 12 s on 4 vCPUs (AMD EPYC).", "Our DFT code, r²SCAN DFPT Γ-point phonons, permittivity and Born charges with their ground state (6 atoms, 300 k-points, 1,690-point k-mesh for the density and further k-points of its own for the field's response): 3.8 min on 16 vCPUs (AMD EPYC).", "pydefect, finite-size charge corrections, 16 runs: 2 to 3 s each on 4 vCPUs (AMD EPYC), summing to 42 s.", "Its runs, timed or not, include those on the perfect crystal, and any on an element, but not those behind its hull of competing phases."]}}